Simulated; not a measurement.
{"formula": "Sc2GeS4", "space_group": "Pnma", "property": "effective masses", "method": {"name": "r²SCAN without spin–orbit coupling or phonons, as the bare bands' conductivity masses, averaged over each edge's carriers at 300 K", "program": "The DFT code and BoltzTraP2 26.3.1", "known_error": "In our tests against HSE06 with spin–orbit coupling, r²SCAN's mean masses were 8% off for the electrons of 12 semiconductors and 13% off for the holes of nine, which were mostly too light."}, "notes": ["A carrier's mass is the harmonic mean over directions.", "The distance to the next band is the least at one k-point, among the states within 0.1 eV of the edge.", "Coordinates of k are in the reciprocal axes of the conventional cell.", "The remaining notes are on the crystal's structure and ground state.", "The gap in r²SCAN is typically 20 to 30% too narrow, by our tests."], "structure": {"cell": {"a": 11.869, "b": 3.719, "c": 13.451}, "sites": [["Sc", "4c", 0.0797, 0.25, 0.1195], ["Sc", "4c", 0.0823, 0.25, 0.5863], ["Ge", "4c", 0.3055, 0.25, 0.329], ["S", "4c", 0.0827, 0.25, 0.9255], ["S", "4c", 0.2884, 0.25, 0.6644], ["S", "4c", 0.3784, 0.25, 0.9667], ["S", "4c", 0.4631, 0.25, 0.2204]], "relaxed_in": "r²SCAN", "starting_structure": "a calculated one from the Alexandria database"}, "values": {"electron_mass_mₑ": 0.84, "electron_masses_by_direction_mₑ": {"along b": 0.74, "along a": 0.85, "along c": 0.97}, "electron_density_of_states_mass_mₑ": 1.3, "effective_density_of_conduction_states_at_300_K_per_cm3": 3.9e+19, "conduction_bottom_at": "near k = (0.06, 0.46, 0)", "distance_to_the_next_conduction_band_eV": 0.0, "hole_mass_mₑ": 0.6, "hole_masses_by_direction_mₑ": {"along b": 0.38, "along c": 0.57, "along a": 1.8}, "hole_density_of_states_mass_mₑ": 0.64, "effective_density_of_valence_states_at_300_K_per_cm3": 1.3e+19, "valence_top_at": "Γ", "distance_to_the_next_valence_band_eV": 0.12}, "ground_state": {"method": "r²SCAN", "program": "dft", "energy_above_hull_meV_per_atom": 78, "magnetic_order": "none"}, "run_times": {"this_property": ["r²SCAN single point with band energies, 6 runs (28 atoms, 20 k-points): from 14 s (bands at 28 k-points) to 57 s (bands at 320 k-points) on 16 vCPUs (AMD EPYC), summing to 4.1 min.", "r²SCAN single point with band energies (28 atoms, 20 k-points, bands at 1 k-point): 15 s on 4 vCPUs (AMD EPYC).", "BoltzTraP2, band interpolation and Boltzmann transport (28 atoms, 8 bands, 580 irreducible k-points): 12 s on 4 vCPUs (Intel Xeon).", "Together these used 67 vCPU-minutes."]}}